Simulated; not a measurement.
{"formula": "La8IrIn2", "space_group": "C2/m", "property": "electric field gradients and quadrupole couplings", "method": {"name": "r²SCAN", "program": "dft", "known_error": "These runs use's own PAW data, which differ from the ground state's."}, "notes": ["The gradients are for atoms at rest. Vzz is the tensor's principal value of largest size. A coupling is the size of eQVzz/h, for the isotope's tabulated quadrupole moment Q (Stone, IAEA, INDC(NDS)-0833, 2021). A site's number counts its element's sites in the structure's order.", "Spin–orbit coupling is left out, which can move the gradients at and beside Ir and In. In our tests it moved some heavy elements' by next to nothing, and Bi's in Bi₂Se₃ by over half."], "caution": "Some of these results are doubtful; see the notes after them.", "values": {"sites": {"La1": {"Vzz_1e21_V_per_m2": -2.59, "asymmetry": 0.96, "isotope": "139La", "quadrupole_coupling_size_MHz": 12.9, "highest_NQR_line_MHz": 2.49}, "La2": {"Vzz_1e21_V_per_m2": 8.86, "asymmetry": 0.37, "isotope": "139La", "quadrupole_coupling_size_MHz": 44.1, "highest_NQR_line_MHz": 9.33}, "La3": {"Vzz_1e21_V_per_m2": 7.33, "asymmetry": 0.73, "isotope": "139La", "quadrupole_coupling_size_MHz": 36.5, "highest_NQR_line_MHz": 7.37}, "La4": {"Vzz_1e21_V_per_m2": -7.49, "asymmetry": 0.84, "isotope": "139La", "quadrupole_coupling_size_MHz": 37.3, "highest_NQR_line_MHz": 7.38}, "Ir": {"Vzz_1e21_V_per_m2": 30.1, "asymmetry": 0.7, "Vzz_axis": "towards a neighbouring La", "isotope": "191Ir", "quadrupole_coupling_size_MHz": 595, "highest_NQR_line_MHz": 321}, "In": {"Vzz_1e21_V_per_m2": -6.04, "asymmetry": 0.84, "isotope": "115In", "quadrupole_coupling_size_MHz": 113, "highest_NQR_line_MHz": 17.7}}}, "structure": {"cell": {"a": 18.751, "b": 5.645, "c": 7.044, "beta": 110.19}, "sites": [["La", "4i", 0.0936, 0, 0.4029], ["La", "4i", 0.1466, 0, 0.9225], ["La", "4i", 0.2883, 0, 0.7587], ["La", "4i", 0.4968, 0, 0.2196], ["Ir", "2a", 0, 0, 0], ["In", "4i", 0.3235, 0, 0.3131]], "relaxed_in": "r²SCAN", "starting_structure": "a calculated one from the Alexandria database"}, "ground_state": {"method": "r²SCAN", "program": "dft", "energy_above_hull_meV_per_atom": null, "magnetic_order": "none"}, "notes_on_the_results": {"notes": ["By Löwdin's projections in the DFT code, Ir's d orbitals hold 7.97 electrons, and dxy + dx²−y² − (dxz + dyz)/2 − dz² is +0.06, with z along the axis of Vzz. These counts move charge from anions to cations, so they compare only between sites with like neighbours, and to about 0.03 electron. A positive imbalance makes Vzz more positive, but uneven p orbitals, which aren't counted, often outweigh it.", "The gradient at Ir is less sure than the known error says.", "At La1, La2, La3, La4 and In, a coarser mesh of k-points may change the gradient by up to a quarter, or by 0.04 × 10²¹ V/m² where it is small.", "Where the asymmetry is near 1, Vzz's sign and axis say little.", "The remaining notes are on the crystal's structure and ground state.", "We don't give the energy above the hull, which is in doubt."]}, "run_times": {"this_property": ["r²SCAN single point with electric field gradients (11 atoms, 576 k-points): 4.4 min on 4 vCPUs (Intel Xeon).", "r²SCAN single point with electric field gradients on a coarser k-mesh as a check (11 atoms, 240 k-points): 2.0 min on 4 vCPUs (Intel Xeon).", "r²SCAN single point (11 atoms, 240 k-points): 21 s on 16 vCPUs (AMD EPYC).", "Together these used 31 vCPU-minutes."]}}